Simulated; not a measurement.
{"formula": "Zr8Co3Au", "space_group": "C222", "property": "magnetic ordering temperature, exchange couplings and magnons", "method": {"name": "r²SCAN linear response, with a classical Monte Carlo", "program": "The DFT code and UppASD 6.0.2"}, "notes": ["The spins are turned slightly, with all the electrons free to relax, and the energy is mapped on E = −Σ J e·e over pairs of unit vectors, so a positive J favours parallel spins.", "The model leaves out anisotropy, which can hold a collinear order against a small gain.", "The Curie–Weiss temperature is much rougher than an ordering temperature, and can have the wrong sign where couplings compete.", "A coupling's neighbours are the number of such pairs that an atom of its first site has, on average.", "An element's sites are numbered as they come in the structure.", "The values leave out spin–orbit coupling.", "The remaining notes are on the crystal's structure and ground state.", "r²SCAN puts the magnetic metals Cr, Fe and Co too low in energy beside many of their compounds, so one that has been made can seem unstable, most of all where that element is among its competing phases.", "r²SCAN can give a metal moments that are too large, or that the real one lacks, and can choose the wrong order."], "caution": "Some of these results are doubtful; see the notes after them.", "structure": {"cell": {"a": 5.492, "b": 9.151, "c": 9.171}, "sites": [["Zr", "4k", 0.25, 0.25, 0.591], ["Zr", "4k", 0.25, 0.25, 0.9214], ["Zr", "8l", 0.2445, 0.4188, 0.2353], ["Co", "2a", 0, 0, 0], ["Co", "2b", 0, 0.5, 0], ["Co", "2c", 0.5, 0, 0.5], ["Au", "2d", 0, 0, 0.5]], "relaxed_in": "r²SCAN", "starting_structure": "a calculated one, made by putting other elements into a structure from the Materials Project or the Crystallography Open Database and relaxing it with the learned potential PET-OMat"}, "values": {"curie_temperature_K": null, "mean_field_temperature_K": null, "curie_weiss_temperature_K": 97, "model_keeps_the_order": false, "magnon_bandwidth_meV": null, "mean_spins_with_what_they_induce_μB": {"Co1": 0.44, "Co2": 0.51, "Co3": 0.78}, "chief_couplings": [{"pair": "Co1–Co2", "distance_Å": 2.75, "neighbours": 2, "spins": "opposed", "J_meV": -2.1}, {"pair": "Co1–Co2", "distance_Å": 4.58, "neighbours": 2, "spins": "opposed", "J_meV": 1.7}, {"pair": "Co3–Co3", "distance_Å": 5.34, "neighbours": 4, "spins": "parallel", "J_meV": 1.5}, {"pair": "Co3–Co3", "distance_Å": 5.49, "neighbours": 2, "spins": "parallel", "J_meV": 10.0}, {"pair": "Co3–Co3", "distance_Å": 9.17, "neighbours": 2, "spins": "parallel", "J_meV": 1.8}, {"pair": "Co1–Co3", "distance_Å": 6.48, "neighbours": 4, "spins": "opposed", "J_meV": -1.6}, {"pair": "Co2–Co3", "distance_Å": 7.04, "neighbours": 4, "spins": "parallel", "J_meV": 2.1}, {"pair": "Co2–Co3", "distance_Å": 7.04, "neighbours": 4, "spins": "parallel", "J_meV": 1.5}]}, "ground_state": {"method": "r²SCAN", "program": "dft", "energy_above_hull_meV_per_atom": 74, "magnetic_order": "ferrimagnetic", "kind_of_order_is_decided_in_this_method": false}, "notes_on_the_results": {"notes": ["In this calculation it is a metal. The moment on Zr1 (0.24 μB) counts as induced, and not as a spin. Induced moments are by Hirshfeld's partitioning.", "All of one atom's couplings add up to: Co1 +6.03, Co2 +16.7, Co3 +50.1 meV. In such a sum each counts as positive where it favours this order. The model fades them out between 12 and 24 Å, and each sum is of the faded ones, though the chief couplings are given whole. In the model, parallel spins lie 4.7 meV per spin above this order, with the structure held.", "Cooled in UppASD, the model ends in a spiral or canted state, 0.17 meV per spin below this order. That gain is 1.4% of the cooled state's energy. In that state the Co1–Co2 pairs at 4.58 Å that are opposed in this order have a mean cosine of +0.12, and the Co1–Co2 pairs at 7.15 Å that are opposed in this order have a mean cosine of +0.12.", "In a classical Monte Carlo (UppASD) the cooled state orders at 109 K, against 150 K in mean field. Since that state isn't the collinear order that was calculated, neither of its temperatures is given as a value. Couplings from small turns may not hold so far from the calculated order, so they suggest only that turning some spins would lower it. Moments this small change their size as they turn, which the model leaves out, so the temperatures may be wrong by a factor of two or more. In a ferrimagnet the Curie–Weiss temperature describes only the susceptibility far above the transition, and says little about the transition itself.", "The response is on a k-mesh of 500 points, with a smearing of 0.1 eV.", "A metal's distant couplings converge slowly. In our test on 142 metals of up to 16 atoms, by the force theorem, a k-mesh 1.5 times as fine, with the couplings faded out by 36 Å, changed the mean-field temperature by a median 1%. It changed those stiffnesses and magnon speeds that we would give as values by a median 3%, and one in ten by over 14%, and it reversed the order's stability against small turns in 9 of the metals.", "The remaining notes are on the crystal's structure and ground state.", "The magnetic order is undecided, since the lowest states are too close to rank with confidence."]}, "run_times": {"this_property": ["r²SCAN single point (12 atoms, 75 k-points, spin-polarised, light settings): 23 s on 4 vCPUs (AMD EPYC).", "r²SCAN single point with exchange couplings (12 atoms, 500 k-points, spin-polarised): 25 min on 60 vCPUs (Intel Xeon).", "UppASD, classical Heisenberg Monte Carlo temperature scan with the model's ground state (3 spins and 1,136 couplings per cell, supercells of some thousands of spins): 10 min on 2 vCPUs (AMD EPYC).", "Together these used 26 vCPU-hours."]}}